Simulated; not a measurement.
{"formula": "KMoP2O7", "space_group": "P2_1/c", "property": "effective masses", "method": {"name": "r²SCAN+U without spin–orbit coupling or phonons, as the bare bands' conductivity masses, averaged over each edge's carriers at 300 K", "program": "The DFT code and BoltzTraP2 26.3.1"}, "notes": ["A carrier's mass is the harmonic mean over directions.", "The distance to the next band is the least at one k-point, among the states within 0.1 eV of the edge.", "The moments are held in their order, which a real crystal may have lost at 300 K. Another order, even of nearly the same energy, can halve or double a heavy mass.", "Values are capped at 50 mₑ. A heavier mass is only rough, and the interpolation's noise can make it far too light.", "These masses can depend strongly on the U, and with the same U two codes differed by a quarter in one of our tests. Real carriers in such a crystal may hop as small polarons, which are left out.", "The remaining notes are on the crystal's structure and ground state.", "The gap in r²SCAN+U may be too narrow, but a U on Mo or W can also open a gap in a crystal that is really a metal.", "r²SCAN+U can choose the wrong magnetic order, or give one to a crystal that really has none."], "caution": "Some of these results are doubtful; see the notes after them.", "structure": {"cell": {"a": 7.395, "b": 10.463, "c": 8.411, "beta": 107.02}, "sites": [["K", "4e", 0.1738, 0.1753, 0.0591], ["Mo", "4e", 0.2333, 0.5996, 0.2602], ["P", "4e", 0.1318, 0.6011, 0.8259], ["P", "4e", 0.445, 0.6404, 0.6961], ["O", "4e", 0.0102, 0.0017, 0.2171], ["O", "4e", 0.0728, 0.7317, 0.7462], ["O", "4e", 0.1295, 0.5972, 0.0028], ["O", "4e", 0.3203, 0.6059, 0.5245], ["O", "4e", 0.345, 0.5739, 0.8229], ["O", "4e", 0.3574, 0.0847, 0.761], ["O", "4e", 0.4603, 0.7172, 0.2378]], "relaxed_in": "r²SCAN+U (U = 2.7 eV on Mo)", "starting_structure": "a measured one from the Crystallography Open Database"}, "values": {"electron_mass_mₑ": 25, "electron_masses_by_direction_mₑ": {"along b": 21, "at 3° from the normal to the bc plane": 21, "at 3° from c": 39}, "electron_density_of_states_mass_mₑ": 12, "effective_density_of_conduction_states_at_300_K_per_cm3": 1.1e+21, "distance_to_the_next_conduction_band_of_its_spin_eV": 0.0, "hole_mass_mₑ": "over 50", "hole_masses_by_direction_mₑ": {"at 12° from [101]": 40, "along b": 49, "at 5° from [10−1]": "over 50"}, "hole_density_of_states_mass_mₑ": 18, "effective_density_of_valence_states_at_300_K_per_cm3": 1.9e+21, "distance_to_the_next_valence_band_of_its_spin_eV": 0.0}, "ground_state": {"method": "r²SCAN+U", "program": "dft", "energy_above_hull_meV_per_atom": 0, "magnetic_order": "antiferromagnetic"}, "notes_on_the_results": {"notes": ["Holes: 39.7 mₑ at 12° from [101], 48.7 along b and 120 at 5° from [10−1], with a harmonic mean of 55. Their density-of-states mass, with all bands and valleys, is 18.1 mₑ. At the edge's own wavevector, the next band of its spin lies 0.03 eV lower. Among the states within 0.1 eV of the edge, that vertical distance falls to zero.", "The magnetic cell is twice as large as the crystal's primitive cell. That folds the bands, so the next band can be the same one, brought from another wavevector.", "The interpolation failed our checks on a uniform k-mesh of 54 points, so these masses are from one of 120, with any finer points near the band edges."], "on_the_method": {"known_error": "We have no test on magnets or on bands as narrow as its electrons' and holes', whose masses depend strongly on the functional and the U, and whose real carriers often hop as small polarons."}}, "run_times": {"this_property": ["r²SCAN+U single point with band energies, 19 runs (88 atoms, 36 k-points, spin-polarised): from 90 s (bands at 1 k-point) to 10 min (bands at 160 k-points) on 16 vCPUs, summing to 2.0 h.", "BoltzTraP2, band interpolation and Boltzmann transport, 2 runs (88 atoms, 68 bands): 9 s (130 irreducible k-points) and 12 s (653 irreducible k-points) on 4 vCPUs (AMD EPYC).", "Together these used 31 vCPU-hours."]}}